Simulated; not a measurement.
{"material": "A free film of anatase (I4₁/amd) TiO2 with (100) faces, 8 layers of cations thick, in a 2×1 cell, at its crystal's own lattice, with 4 × (HF taken up) on each face of the cell", "series": ["A free film of anatase (I4₁/amd) TiO2 with (100) faces, 8 layers of cations thick, in a 2×1 cell, at its crystal's own lattice, with both faces ended alike. What changes is the ending.", "A free film of anatase (I4₁/amd) TiO2 with (100) faces, 8 layers of cations thick, in a 2×1 cell, at its crystal's own lattice, with n × (HF taken up) on each face of the cell. What changes is the number n."], "method": "Plane-wave PAW DFT in VASP 6.6.1, with static nuclei and a 600 eV cutoff, on a neutral periodic film of Ti32O64F8H8 with 14 Å of vacuum and a dipole correction. It was cut from the crystal's r²SCAN+rVV10 structure (indexed on a cell of 3.775, 3.775 and 9.530 Å at 90.0°, 90.0° and 90.0°), with a face of 7.549 × 9.530 Å at 90.0°. Energies are on a 2×1 k-mesh that is shifted off Γ. Levels are on a 2×2 one with Γ, which can miss a band's edge, and so are HSE06's energies, as differences from r²SCAN+rVV10's. One-shot HSE06 is HSE06's energy and levels on r²SCAN+rVV10's orbitals, without self-consistency. There is no vibrational energy, substrate or electrode. The learned potential PET-MAD, with an electrostatic term of ours, relaxed 718 arrangements of a face on 1 cut of the crystal, with the inside held, and then 48 whole films. With its steps, r²SCAN+rVV10 relaxed 4 structures, and this is the lowest that keeps the phase. The others ended +0.05, +0.05 and +0.09 eV from it. No larger cell was searched, and no other phase unless the film fell into it. Its cations were cut only as they can be in the face's smallest cell. Every atom was free, with no symmetry. The other functionals' values are single points on that structure and on its crystal's. By our own marks, a film keeps its phase if at most a twentieth of its middle layers' bonds break, as few are new, and as vectors they lie within 0.35 Å of the crystal's on average. A bond that moves by over 1.2 Å counts as broken.", "known_errors": ["We have no measured energy for this sort of ending.", "The crystals' ionisation energies in HSE06, one-shot or self-consistent, against 9 from photoemission on oxides and GaN: 7% off on average (our mark is 10%), and 3 are too large in size; the changes between them are 71% off (mark 50%), and 24 of 27 go the right way. This missed our marks.", "A search with twice the effort, from another seed, found a lower form, by over 0.02 J/m², in 3 of 34 films with an ending or moved ions that keep their phase. The largest gain was 0.09 J/m², or 8% of their mean surface energy.", "The records give the forms so found, but a film with no such start may have missed as much.", "With hydrogen on the faces, the levels depend on which of several nearly tied arrangements is lowest. In 33 of our first 94 watered films with several forms, those within 0.1 eV of each other differed by over 0.5 eV in the vacuum's step, and by up to 1.9 eV, or 30% of an ionisation energy.", "In PBEsol, Quantum ESPRESSO's energies for each area differ from VASP's by 1.1% on average, in 82 of our bare films.", "On average over the 83 of our bare TiO2 films that had both, one-shot HSE06 differs from self-consistent HSE06 by 1.2% in the energy for each area, -0.04 eV (-0.4%) in the ionisation energy and +0.40 eV (+10.1%) in the gap.", "All these functionals put the anatase, brookite and α-PbO₂-type crystals under rutile, but calorimetry has the first two 27 and 7 meV per cation over it (Ranade et al., 2002), so comparisons of TiO2's phases are biased against rutile."], "thickness_at_the_crystal's_density_nm": 1.51, "r²SCAN+rVV10_phase": "Of the 120 bonds that its middle has as cut, it has broken 0, and it has made 0 new. As vectors they lie 0.05 Å from the crystal's. The coordination there is 6.0. So it keeps its phase.", "energies": {"about": "The film's energy over that of its crystal and the gases, for the area of its two faces, so it's their mean. The cell takes up 8 HF, as free molecules at 0 K.", "surface_energy_J_per_m2": {"r²SCAN+rVV10": -0.376, "r²SCAN": -0.474, "PBEsol": -0.444, "LDA": -0.501, "one-shot HSE06": -0.435}, "the_compound's_usual_phase": "rutile (P4₂/mnm)", "the_film's_energy_over_that_phase's_crystal_and_the_gases_meV_per_cation": {"r²SCAN+rVV10": -109.7, "r²SCAN": -175.6, "PBEsol": -188.1, "LDA": -176.3, "one-shot HSE06": -212.7}, "its_own_crystal's_part_of_that_meV_per_cation": {"r²SCAN+rVV10": -4.3, "r²SCAN": -42.5, "PBEsol": -63.4, "LDA": -35.8, "one-shot HSE06": -90.5}, "coverage": "5.56 × (HF taken up) per nm²", "energy_of_the_change_from_the_bare_film_eV": {"for": "each (HF taken up)", "r²SCAN+rVV10": -1.509, "r²SCAN": -1.412, "PBEsol": -1.276, "LDA": -1.58, "one-shot HSE06": -1.261, "methods_agree_on_the_sign": "yes"}}, "r²SCAN+rVV10_stress": {"about": "The film's stress beyond its crystal's, as the mean of its two faces. It's positive where a face would shrink, and x is along the cell's first axis.", "surface_stress_N_per_m": {"xx": 0.56, "yy": 0.43, "xy": 0.0}}, "levels_eV": {"the_top's_vacuum_over_the_bottom's": {"r²SCAN+rVV10": 0.0, "r²SCAN": 0.0, "PBEsol": 0.0, "LDA": 0.0}, "about_the_edges": "Against the vacuum beside each face. The film's own edges are its last filled and first empty levels, wherever in the film they lie. The crystal's edges are those of the bulk, placed by the mean potential at the middle layers' cations, so they leave out surface states and confinement.", "the_film's_own_edges": {"r²SCAN+rVV10": {"top": {"ionisation_energy": 8.03, "electron_affinity": 5.26}, "bottom": {"ionisation_energy": 8.03, "electron_affinity": 5.26}, "gap": 2.77}, "one-shot HSE06": {"top": {"ionisation_energy": 8.73, "electron_affinity": 4.45}, "bottom": {"ionisation_energy": 8.73, "electron_affinity": 4.45}, "gap": 4.28}}, "the_crystal's_edges": {"r²SCAN+rVV10": {"top": {"ionisation_energy": 8.03, "electron_affinity": 5.49}, "bottom": {"ionisation_energy": 8.03, "electron_affinity": 5.49}, "gap": 2.55}, "one-shot HSE06": {"top": {"ionisation_energy": 8.73, "electron_affinity": 4.67}, "bottom": {"ionisation_energy": 8.73, "electron_affinity": 4.67}, "gap": 4.06}}, "change_in_the_crystal's_ionisation_energy_from_the_bare_film_as_the_faces'_mean": {"r²SCAN+rVV10": 0.62, "one-shot HSE06": 0.63, "methods_agree_on_the_sign": "yes"}}, "r²SCAN+rVV10_structure": {"about": "Coordinations are Hoppe's effective ones, with their weighted bond lengths. An anion's charge is Bader's, with its hydrogens'. A face's anions are those down to 1.2 Å under its outer layer of cations.", "space_group_within_0.05_A": "P2_1", "its_cut_leaves_two_like_faces": true, "the_crystal": {"coordination": 6.0, "bond_A": 1.945, "bader_charge_e": 2.36, "anions": ["8 O on 3 cations at 1.95 Å, -1.18 e"]}, "layers_of_cations_from_the_top": {"coordination": [5.6, 5.9, 6.0, 6.0, 6.0, 6.0, 5.9, 5.6], "bond_A": [1.92, 1.942, 1.946, 1.945, 1.945, 1.946, 1.942, 1.92], "bader_charge_e": [2.39, 2.36, 2.36, 2.36, 2.36, 2.36, 2.36, 2.39]}, "spacings_between_them_A": [1.945, 1.847, 1.926, 1.855, 1.926, 1.846, 1.944], "their_changes_from_the_crystal's_percent": [3.1, -2.2, 2.0, -1.7, 2.0, -2.2, 3.0], "each_face's_anions_and_any_foreign_ones_inside": {"top": ["3 F on 1 cation at 1.80 Å, -0.65 e", "1 F on 2 cations at 2.01 Å, -0.73 e", "1 O on 2 cations at 1.83 Å, -1.04 e", "4 O on 3 cations at 1.95 Å, -1.18 e", "2 OH on 2 cations at 2.00 Å, -0.60 e", "1 OH2 on 1 cation at 2.16 Å, +0.07 e"], "bottom": ["3 F on 1 cation at 1.80 Å, -0.65 e", "1 F on 2 cations at 2.01 Å, -0.73 e", "1 O on 2 cations at 1.83 Å, -1.04 e", "4 O on 3 cations at 1.95 Å, -1.18 e", "2 OH on 2 cations at 2.00 Å, -0.60 e", "1 OH2 on 1 cation at 2.16 Å, +0.07 e"]}, "cell_A": [[7.549, 0.0, 0.0], [0.0, 9.53, 0.0], [0.0, 0.0, 31.9]], "fractional_positions": {"H": "0.8505 0.5839 0.7804; 0.6469 0.5876 0.7798; 0.5002 0.0121 0.7315; 0.9959 0.0128 0.7312; 0.2518 0.5128 0.2687; 0.7475 0.5121 0.2684; 0.6003 0.0873 0.2201; 0.3966 0.0843 0.2196", "O": "0.7475 0.5281 0.7727; 0.9961 0.5341 0.7088; 0.5013 0.5342 0.7086; 0.7489 0.2961 0.7077; 0.4935 0.9516 0.7074; 0.0041 0.9519 0.7073; 0.2486 0.6996 0.7068; 0.7489 0.7083 0.7016; 0.4978 0.2073 0.6495; 0.9997 0.2072 0.6494; 0.2488 0.4540 0.6487; 0.7487 0.0412 0.6482; 0.0049 0.7944 0.6478; 0.7487 0.4590 0.6478; 0.4929 0.7944 0.6478; 0.2489 0.0416 0.6460; 0.9988 0.5413 0.5894; 0.4991 0.5414 0.5892; 0.7491 0.7077 0.5891; 0.7489 0.2917 0.5891; 0.2487 0.2898 0.5889; 0.2489 0.7063 0.5884; 0.5018 0.9589 0.5883; 0.9959 0.9585 0.5882; 0.2488 0.4564 0.5301; 0.7493 0.4578 0.5298; 0.4986 0.2075 0.5296; 0.9991 0.7913 0.5296; 0.9992 0.2071 0.5295; 0.4990 0.7919 0.5295; 0.2490 0.0407 0.5292; 0.7488 0.0415 0.5289; 0.4992 0.5415 0.4710; 0.9990 0.5408 0.4707; 0.7489 0.2920 0.4704; 0.2488 0.7071 0.4704; 0.2488 0.2913 0.4704; 0.7494 0.7075 0.4703; 0.4985 0.9578 0.4702; 0.9991 0.9565 0.4698; 0.2520 0.4586 0.4117; 0.7461 0.4589 0.4116; 0.9989 0.2064 0.4115; 0.9992 0.7898 0.4110; 0.4990 0.7917 0.4109; 0.4987 0.2078 0.4108; 0.7486 0.0414 0.4107; 0.2490 0.0414 0.4105; 0.9989 0.5417 0.3540; 0.7546 0.2945 0.3522; 0.4988 0.9590 0.3521; 0.2426 0.2944 0.3521; 0.4991 0.5413 0.3518; 0.9986 0.9541 0.3512; 0.2481 0.7073 0.3505; 0.7500 0.7074 0.3504; 0.4985 0.2084 0.2983; 0.9988 0.1997 0.2932; 0.2438 0.4519 0.2927; 0.7543 0.4517 0.2925; 0.4989 0.7962 0.2923; 0.7461 0.0342 0.2914; 0.2513 0.0342 0.2912; 0.4995 0.0281 0.2272", "F": "0.2488 0.4720 0.7659; 0.9811 0.7571 0.7649; 0.5164 0.7560 0.7647; 0.2484 0.2875 0.7070; 0.9993 0.7876 0.2929; 0.7308 0.2564 0.2353; 0.2660 0.2572 0.2351; 0.9984 0.9722 0.2340", "Ti": "0.2486 0.5000 0.7109; 0.9931 0.7428 0.7082; 0.5042 0.7425 0.7078; 0.7488 0.4852 0.7061; 0.7486 0.2495 0.6511; 0.4983 0.9992 0.6462; 0.9990 0.0000 0.6459; 0.2490 0.2496 0.6459; 0.2489 0.5003 0.5904; 0.9983 0.7492 0.5897; 0.4999 0.7488 0.5889; 0.7491 0.4971 0.5886; 0.7485 0.2486 0.5305; 0.4988 0.9980 0.5289; 0.2494 0.2491 0.5285; 0.9989 0.9997 0.5282; 0.2491 0.4997 0.4717; 0.9987 0.7491 0.4714; 0.7492 0.4981 0.4710; 0.4996 0.7486 0.4694; 0.4986 0.9972 0.4113; 0.7480 0.2489 0.4110; 0.2496 0.2492 0.4102; 0.9988 0.0003 0.4095; 0.9989 0.7497 0.3540; 0.2487 0.5001 0.3540; 0.7495 0.4993 0.3537; 0.4993 0.7496 0.3488; 0.4987 0.9852 0.2938; 0.7435 0.2425 0.2921; 0.2546 0.2429 0.2918; 0.9988 0.0001 0.2890"}}, "run_times": ["a crystal's r²SCAN+rVV10 relaxation in VASP, with steps from PET-MAD, 2 runs (6 atoms): 218 to 370 s each on 8 vCPUs (AMD EPYC, Intel Xeon).", "a search of the faces with the learned potential PET-MAD, 5 runs (48 to 112 atoms): 170 to 913 s each on 16 vCPUs (AMD EPYC, Intel Xeon).", "a film's r²SCAN+rVV10 relaxation in VASP, with steps from PET-MAD (48 atoms): 878 s on 16 vCPUs (AMD EPYC).", "a film's r²SCAN+rVV10 relaxation in VASP, with steps from PET-MAD, 6 runs (112 atoms): 917 to 3,666 s each on 32 vCPUs (AMD EPYC, Intel Xeon).", "relaxations with the learned potential PET-MAD (112 atoms): 42 s on 8 vCPUs (Intel Xeon).", "a film's single points in VASP, in r²SCAN+rVV10, r²SCAN, PBEsol and the LDA, with Bader's charges by critic2 (112 atoms): 5,046 s on 32 vCPUs (Intel Xeon).", "a film's one-shot HSE06 single point in VASP, after one in r²SCAN+rVV10 (112 atoms): 6,202 s on 32 vCPUs (Intel Xeon).", "a crystal's single points in VASP, in r²SCAN+rVV10, r²SCAN, PBEsol and the LDA, with Bader's charges by critic2, 4 runs (6 to 12 atoms): 139 to 361 s each on 8 vCPUs (AMD EPYC).", "a crystal's one-shot HSE06 single point in VASP, after one in r²SCAN+rVV10 (12 atoms): 344 s on 16 vCPUs (AMD EPYC).", "a crystal's one-shot HSE06 single point in VASP, after one in r²SCAN+rVV10, 3 runs (6 atoms): 133 to 351 s each on 8 vCPUs (AMD EPYC).", "a film's single points in VASP, in r²SCAN+rVV10, r²SCAN, PBEsol and the LDA, with Bader's charges by critic2 (48 atoms): 1,056 s on 16 vCPUs (AMD EPYC).", "a film's one-shot HSE06 single point in VASP, after one in r²SCAN+rVV10 (48 atoms): 1,343 s on 16 vCPUs (Intel Xeon).", "a molecule's r²SCAN+rVV10 relaxation in VASP, and its single points in the other functionals (2 atoms): 496 s on 16 vCPUs (AMD EPYC)."]}